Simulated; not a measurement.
{"formula": "Sc2HfCo", "space_group": "Pnma", "property": "relaxed structure and formation energy", "method": {"name": "r²SCAN", "program": "dft", "known_error": "On alloys and other crystals with few anions or none in our tests, it missed measured formation enthalpies by 0.05 eV per atom and volumes by 1.5% on average. Its competing phases and elements may have used any of our builds. Put on one zero, their energies agreed within 0.13 meV per atom in nine of ten, but about one magnetic run in fifty ended in another state."}, "notes": ["A learned potential took the relaxation's first steps, and DFT finished it. No distortion of lower symmetry was looked for, except any that an order of spins or orbitals brings, so the crystal may be unstable against one.", "The values with spin–orbit coupling rest on a further run, with no atom moved. All the others leave it out.", "The hull is built from a list of measured and predicted phases of these elements, in the same method. Most of those were relaxed by a learned potential and then loosely by DFT, which in a few left the potential's cell as it was.", "In our tests the cohesive energies of 22 transition metals missed by 0.4 eV per atom on average, and a compound carries its elements' errors in proportion.", "The states at the Fermi level are averaged over about 0.1 eV.", "The formation energy is relative to hcp Sc (ferromagnetic in r²SCAN, unlike the real metal; the moments lower that metal by about 40 meV per Sc atom), hcp Hf and ferromagnetic fcc Co (lower in r²SCAN than its usual form).", "Our list of phases has no other structure of this formula, so none was compared.", "r²SCAN puts the magnetic metals Cr, Fe and Co too low in energy beside many of their compounds, so one that has been made can seem unstable, most of all where that element is among its competing phases. In our tests, the formation energies of CoSb, Co₂P, Zr₂Co, HfCo₂, FeGe, FeSi and Cr₃Si lay about 0.1 to 0.2 eV per atom above measured ones, but those of Pt's alloys with Cr or Fe (CrPt₃, FePt, FePt₃ and Fe₃Pt) lay about as far below."], "values": {"formation_energy_eV_per_atom": -0.112, "energy_above_hull_meV_per_atom": 94, "cohesive_energy_eV_per_atom": 4.9, "band_gap_eV": 0.0, "states_at_fermi_level_per_eV_per_atom": 0.97, "unenhanced_sommerfeld_coefficient_mJ_per_K2_per_mol_of_atoms": 2.28, "density_g_per_cm3": 6.84, "volume_Å3_per_atom": 19.86, "magnetic_order": "none", "formation_energy_with_spin_orbit_eV_per_atom": -0.116, "band_gap_with_spin_orbit_eV": 0.0, "states_at_fermi_level_with_spin_orbit_per_eV_per_atom": 0.94, "dimensions_of_bonding": 3, "is_polar": false, "nearest_neighbours_Å": {"Hf–Co": 2.42, "Sc–Co": 2.57}, "neighbours": {"Sc": "3 Co (1 at 2.57, 1 at 2.70 and 1 at 3.05 Å, the nearest two 99° apart), 5 Hf (4 at 3.18 to 3.30 and 1 at 3.71 Å) and 6 Sc (2 at 3.21, 2 at 3.23 and 2 at 3.28 Å)", "Hf": "2 Co at 2.42 and 2.50 Å (133° apart), 10 Sc (8 at 3.18 to 3.30 and 2 at 3.71 Å) and 2 Hf at 3.44 Å [1 more Co at 3.55 Å]", "Co": "2 Hf at 2.42 and 2.50 Å and 6 Sc (2 at 2.57, 2 at 2.70 and 2 at 3.05 Å)"}, "lowest_mixture_of_other_formulas": [{"formula": "HfCo", "space_group": "Pm-3m", "share_of_atoms": 0.5, "formation_energy_eV_per_atom": -0.412, "structure_is_from": "the Materials Project"}, {"formula": "Sc", "share_of_atoms": 0.5}], "energy_above_that_mixture_meV_per_atom": 94}, "structure": {"cell": {"a": 6.259, "b": 8.786, "c": 5.778}, "sites": [["Sc", "8d", 0.1808, 0.0631, 0.1817], ["Hf", "4c", 0.0392, 0.25, 0.6268], ["Co", "4c", 0.3973, 0.25, 0.4682]], "relaxed_in": "r²SCAN", "before_relaxation": {"source": "a calculated one from the Alexandria database", "space_group": "Pnma", "cell": {"a": 6.278, "b": 8.756, "c": 5.798}, "sites": [["Sc", "8d", 0.1814, 0.0623, 0.1797], ["Hf", "4c", 0.0354, 0.25, 0.6291], ["Co", "4c", 0.394, 0.25, 0.4631]]}}, "notes_on_the_results": {"notes": ["No lower state came from starting with parallel or opposed spins."]}, "run_times": {"relaxation_and_ground_state": ["The learned potential PET-OMat, first guess at the structure, which DFT may not use (16 atoms): 14 s on 4 vCPUs (AMD EPYC).", "r²SCAN single point, 3 runs (16 atoms): from 28 s (96 k-points, light settings) to 68 s (36 k-points, spin-polarised) on 4 vCPUs (Intel Xeon), summing to 2.1 min.", "r²SCAN single point, 17 runs: from 15 s (16 atoms, 96 k-points, spin-polarised, light settings) to 75 s (32 atoms, 48 k-points, spin-polarised, light settings) on 16 vCPUs, summing to 9.9 min.", "r²SCAN relaxation (16 atoms, 120 k-points, 6 steps): 19 s on 16 vCPUs (Intel Xeon).", "r²SCAN single point with band energies (16 atoms, 150 k-points, bands at 145 k-points): 34 s on 16 vCPUs (Intel Xeon).", "r²SCAN single point with density of states (16 atoms, 64 k-points, 512-point k-mesh for the density of states): 22 s on 16 vCPUs (Intel Xeon).", "r²SCAN+SOC single point with density of states (16 atoms, 64 k-points, 512-point k-mesh for the density of states): 92 s on 16 vCPUs (Intel Xeon).", "Together these used 3.5 vCPU-hours."]}}